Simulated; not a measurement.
{"formula": "CsRbGeSe3", "space_group": "C2/m", "property": "refractive index and optical absorption", "method": {"name": "r²SCAN+rVV10 by independent particles, moved to HSE06's gap, without excitons, local fields, phonons or spin–orbit coupling", "program": "dft", "known_error": "In our tests on 54 crystals with direct gaps over 1.2 eV, it missed the refractive index measured below the gap by 3% on average, while Abbe numbers were about a quarter too high, and absorption near the edge was often only half the measured."}, "notes": ["The onsets share the error of HSE06's gap. In our tests on 150 semiconductors to which it gave 1 to 4 eV, HSE06 missed the measured gap by 0.3 eV on average, and was up to about 1 eV too narrow in ionic ones.", "Coordinates of k are in the reciprocal axes of the conventional cell.", "The remaining notes are on the crystal's structure and ground state.", "The gap in r²SCAN+rVV10 is typically 20 to 30% too narrow, by our tests."], "structure": {"cell": {"a": 14.046, "b": 7.239, "c": 10.212, "beta": 125.55}, "sites": [["Cs", "4i", 0.1992, 0, 0.8226], ["Rb", "4i", 0.4156, 0, 0.6376], ["Ge", "4i", 0.1212, 0, 0.1883], ["Se", "4g", 0, 0.2467, 0], ["Se", "4i", 0.1143, 0, 0.4073], ["Se", "4i", 0.3037, 0, 0.2397]], "relaxed_in": "r²SCAN+rVV10", "starting_structure": "a calculated one, made by putting other elements into a structure from the Materials Project or the Crystallography Open Database and relaxing it with the learned potential PET-OMat"}, "values": {"refractive_index_at_long_wavelengths": 2.08, "electronic_permittivity": 4.32, "refractive_index_at_589_nm": 2.19, "refractive_index_at_589_nm_by_polarisation": {"along b": 2.09, "at 10° from a": 2.22, "nearly perpendicular to the ab plane": 2.25}, "birefringence_at_long_wavelengths": 0.131, "birefringence_at_589_nm": 0.156, "abbe_number": null, "onset_of_direct_absorption_at_1_per_μm_eV": 2.83, "onset_above_band_gap_eV": 0.3, "onset_of_direct_absorption_at_10_per_μm_eV": 3.43, "direct_absorption_at_589_nm_per_μm": 0, "efficiency_of_an_ideal_solar_cell_0.5_μm_thick_by_direct_absorption_percent": 5.6}, "ground_state": {"method": "r²SCAN+rVV10", "program": "dft", "energy_above_hull_meV_per_atom": 0, "magnetic_order": "none"}, "notes_on_the_results": {"notes": ["Every transition is moved up by 0.64 eV, which makes the least direct gap 2.63 eV, as in HSE06. The band gap in HSE06 is 2.53 eV, and without phonons nothing is absorbed between the two.", "The transition across r²SCAN+rVV10's least direct gap, at the zone-boundary point k = (1, 0, −0.5), is forbidden or nearly so: its Kane energy 2|p|²/m is under 0.01 eV. The first transition at that point whose mean Kane energy is 1 eV or more lies 2.16 eV higher.", "Some polarisation reaches 1 per μm at 2.80 eV, and at 3.05 eV all of them do, a spread of 0.25 eV. The first polarisation lies along b and the last at 17° from a, 90° apart. In between, the strongest absorption falls back to 1.9 per μm, at 3.05 eV.", "Up to 10 eV, the mean ε₂, smoothed by 0.1 eV, has peaks of 3.5 at 4.5 eV, 8.1 at 6.5 eV and 6.0 at 7.9 eV.", "The mean index rises by 0.1038 from 656 to 486 nm, for an Abbe number of 11.5, which doesn't count, since the crystal absorbs at or near those wavelengths.", "Sunlight (AM1.5G) offers 5.9 mA/cm² above the band gap of 2.53 eV, of which a film 500 nm thick on a mirror, with no reflection at its front, absorbs 2.8 by direct transitions. With only the radiative loss of a perfect absorber with that gap, a film's efficiency would be 5.6%."]}, "run_times": {"this_property": ["HSE06 single point with band energies (12 atoms, 30 k-points, bands at 4 k-points): 26 s on 16 vCPUs (AMD EPYC).", "r²SCAN+rVV10 single point with independent-particle optics (12 atoms, 45 k-points, 152 bands, k·p interpolation between the k-points): 84 s on 4 vCPUs (Intel Xeon).", "r²SCAN+rVV10 single point with independent-particle optics (12 atoms, 45 k-points, 1 k-point for the optics, 25 empty bands): 45 s on 4 vCPUs (Intel Xeon).", "Together these used 16 vCPU-minutes."]}}